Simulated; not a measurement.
{"material": "amorphous Si₅₃Mg₃₁Sr₁₆ oxide", "nominal_atomic_percent": {"Mg": 12.25, "O": 60.47, "Si": 20.95, "Sr": 6.32}, "how_its_cells_were_made": "The learned potential PET-MAD-S 1.6 cooled 6 melts of about 100 atoms (starting temperature 3700 to 4400 K) at 82 to 97 K/ps, with its pressure corrected to DFT's, to 45% of their starting temperature, and then to 300 K in a few ps. VASP, in r²SCAN+rVV10 without spin, then relaxed each glass's atoms and volume at 0 K. Springs kept the hot anions from pairing. So fast a quench leaves more disorder than a real glass has, and the composition may really crystallise or unmix.", "cells": 6, "density": {"method": "The volume that VASP's r²SCAN+rVV10 gave after the learned potential's quench.", "known_error": "It was 4% from the measured density (root mean square) in 45 oxide glasses and dense films.", "g_per_cm3": 3.02}, "thermal_conductivity": {"method": "Calculated by the harmonic theory of Allen and Feldman, in r²SCAN+rVV10 without spin, by our plane-wave PAW DFT code. That relaxed each cell's atoms again at its volume, to 0.003 eV/Å, and found its force constants by perturbation theory, at 500 eV and Γ. They were interpolated to 4×4×4 wavevectors, with the long-ranged forces of the Born charges. A mode's diffusivity sums its couplings to the others by the heat flux, and we gave that sum's delta function a Gaussian's standard deviation of 1.3 to 1.4 meV, which is four spacings of the lower half of the modes. The modes have Bose–Einstein statistics, and the structure is frozen at every temperature. Anharmonicity, the long free paths of sound waves, any electrons' heat and a film's interfaces are left out.", "known_error": "It usually reads low, and it failed its check on films. For about 55 bulk oxide glasses at room temperature, it gave a median 0.8 of the measured value, and 0.65 to 1.1 for eight in ten. About a quarter of those were measured as diffusivities, which we multiplied by our own heat capacities. For 19 oxide and nitride films the median was 0.8 too, but that range was 0.5 to 1.6, and it predicted the changes between one laboratory's films no better than assuming none. In–Zn and In–Ga–Zn oxides read 0.45 to 0.75, and no oxide of Hf or Zr could be checked. Other temperatures are nearly unchecked, and the cold values can be much lower still, as Si₃N₄'s was at 100 K.", "numerical_tests": "In tests on three to fourteen oxide cells each, other k-points, a higher cutoff or HSE06 moved the value at 300 K by under 2%. Twice the atoms moved Al₂O₃'s by 2%, and SiO₂'s by −1 ± 8%. VASP's force constants, with our own sum, agreed within 3% in two cells.", "at_300_k_w_per_m_k": 0.832, "its_standard_error_over_the_cells": 0.01, "by_cell_at_300_k_w_per_m_k": {"1": 0.814, "2": 0.879, "3": 0.824, "4": 0.807, "5": 0.819, "6": 0.853}, "thermal_diffusivity_at_300_k_mm2_per_s": 0.403, "by_temperature_w_per_m_k": {"100 K": 0.423, "150 K": 0.588, "200 K": 0.699, "250 K": 0.776, "300 K": 0.832, "400 K": 0.907, "500 K": 0.951, "600 K": 0.98}}, "minimum_thermal_conductivity": {"method": "Cahill and Pohl's formula, for comparison, with the speeds of sound from Voigt's averages of VASP's r²SCAN+rVV10 elastic constants. For those a learned potential proposed how the ions follow a strain.", "known_error": "For about 75 oxides and nitrides, the value at 300 K was a median 1.0 times the measured one, and 0.7 to 1.6 for eight in ten. Such cells' Young's moduli average about a fifth under the measured ones, so the speeds are probably a tenth low.", "longitudinal_and_transverse_speeds_km_per_s": [5.76, 3.17], "at_300_k_w_per_m_k": 1.0, "at_high_temperature_w_per_m_k": 1.2}, "thermodynamics": {"method": "Our harmonic sums over the same r²SCAN+rVV10 modes of our DFT code, at constant volume.", "known_error": "They weren't checked against measurements. They leave out anharmonicity, expansion, the glass transition and the configurational entropy.", "heat_capacity_j_per_g_k": {"100 K": 0.263, "150 K": 0.405, "200 K": 0.519, "250 K": 0.611, "300 K": 0.684, "400 K": 0.789, "500 K": 0.857, "600 K": 0.903}, "vibrational_entropy_at_300_k_j_per_k_and_mole_of_atoms": 16.4, "zero_point_energy_mev_per_atom": 89.0}, "vibrations": {"method": "Our sums over the same harmonic r²SCAN+rVV10 modes and Allen–Feldman diffusivities of our DFT code, with the cells pooled. A participation ratio is 1 where all atoms share a mode's energy equally.", "known_error": "They weren't checked against measurements. In four cells of various glasses, VASP's wavenumbers agreed within about 5 cm⁻¹ (root mean square). So small a cell describes the lowest band poorly, and overstates a localised mode's participation ratio.", "columns": ["per cent of the modes", "their mean diffusivity in mm²/s", "per cent of the conductivity at 300 K", "their mean participation ratio at Γ", "per cent of the infrared intensity at Γ, by the Born charges of every cell"], "by_wavenumber_per_cm": {"0 to 100": [6.8, 0.697, 17.8, 0.22, 0.8], "100 to 200": [15.0, 0.536, 28.9, 0.4, 3.0], "200 to 300": [14.4, 0.436, 21.0, 0.44, 4.3], "300 to 400": [13.0, 0.365, 14.3, 0.42, 6.9], "400 to 500": [12.5, 0.291, 9.4, 0.43, 12.0], "500 to 600": [9.1, 0.231, 4.6, 0.35, 7.9], "600 to 700": [4.8, 0.123, 1.0, 0.22, 4.2], "700 to 800": [4.0, 0.096, 0.6, 0.17, 3.8], "800 to 900": [2.9, 0.072, 0.2, 0.08, 9.4], "900 to 1000": [7.7, 0.136, 0.8, 0.18, 23.7], "1000 to 1100": [7.7, 0.222, 1.1, 0.19, 19.1], "1100 to 1200": [2.2, 0.185, 0.2, 0.09, 4.9]}}, "dielectric_response": {"method": "Perturbation theory in r²SCAN+rVV10 by our DFT code, on a shifted 2×2×2 mesh, with the ions' part from the harmonic modes at Γ. One soft mode can dominate that part in a cell, so these are medians over every cell.", "known_error": "These weren't themselves checked against measurements. In 356 oxide cells both constants were a median 2% above those of a method in VASP, whose static constant erred by about 25% against measured oxides. That one was 1.6 to 1.8 times too high for five of nine films with much La or Zr, and only 0.4 to 0.6 of the four highest measured constants, those of Nb₂O₅, SrTa₂O₆, LaLuO₃ and a bismuth borate.", "electronic_dielectric_constant": 2.54, "static_dielectric_constant": 7.22, "mean_born_charges_e": {"Mg": 2.0, "O": -1.71, "Si": 3.03, "Sr": 2.42}}, "run_times": ["r²SCAN+rVV10 relaxation, perturbation theory with a field and Allen–Feldman sums in our DFT code, 6 runs (99 to 101 atoms): 413 to 523 s each on 16 vCPUs (AMD EPYC)."]}